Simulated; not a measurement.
{"formula": "C9H11N3O2", "space_group": "P-1", "property": "spin–orbit splittings at the band edges", "method": {"name": "r²SCAN with spin–orbit coupling", "program": "dft", "known_error": "In our tests on 11 semiconductors with no atom heavier than tellurium, r²SCAN's split-off energies were typically 5% under the measured ones (in Carrier and Wei, arXiv:cond-mat/0403409), while its gaps are usually too narrow, and its spin splittings have had only one test against measurement (Sakano et al., arXiv:1205.3005)."}, "notes": ["The bands, and so the gap, were made self-consistent with spin–orbit coupling, with no atom moved.", "The crystal has an inversion, which with time reversal keeps every level twofold, so no band's spins are split.", "Coordinates of k are in the reciprocal axes of the conventional cell.", "The remaining notes are on the crystal's structure and ground state.", "In a crystal of molecules, the gap in r²SCAN+rVV10 was typically 35 to 45% narrower than by G₀W₀ in our tests."], "values": {"r²SCAN_gap_without_the_coupling_eV": 3.64, "r²SCAN_gap_with_the_coupling_eV": 3.64, "valence_top_at": "zone-boundary point k = (0, 0.5, 0.5)", "conduction_bottom_at": "near k = (0.17, 0.25, 0.58)", "valence_spin_splitting_meV": 0, "valence_spin_splitting_coefficient_α_eV_Å": 0, "conduction_spin_splitting_meV": 0, "conduction_spin_splitting_coefficient_α_eV_Å": 0}, "structure": {"cell": {"a": 4.781, "b": 9.27, "c": 10.331, "alpha": 77.85, "beta": 78.32, "gamma": 83.48}, "sites": [["C", "2i", 0.0626, 0.2966, 0.3322], ["C", "2i", 0.08, 0.7586, 0.0726], ["C", "2i", 0.0857, 0.812, 0.4196], ["C", "2i", 0.1485, 0.7494, 0.1953], ["C", "2i", 0.15, 0.2589, 0.4709], ["C", "2i", 0.1608, 0.1433, 0.9601], ["C", "2i", 0.1703, 0.5888, 0.6748], ["C", "2i", 0.2143, 0.0639, 0.7431], ["C", "2i", 0.2425, 0.6729, -0.029], ["H", "2i", -0.0034, 0.1992, 0.3053], ["H", "2i", 0.1106, 0.594, 0.9511], ["H", "2i", 0.13, 0.9187, 0.4369], ["H", "2i", 0.2059, 0.3588, 0.4971], ["H", "2i", 0.2449, 0.3354, 0.2549], ["H", "2i", 0.2846, 0.741, 0.4158], ["H", "2i", 0.323, 0.6747, 0.2282], ["H", "2i", 0.3117, 0.7468, 0.875], ["H", "2i", 0.3406, 0.1822, 0.4632], ["H", "2i", 0.4322, 0.6133, 0.0052], ["H", "2i", 0.4663, 0.9894, 0.8868], ["O", "2i", 0.2467, 0.1268, 0.0683], ["O", "2i", 0.3309, 0.9802, 0.6677], ["N", "2i", 0.0076, 0.8327, 0.2863], ["N", "2i", 0.2959, 0.0636, 0.8632], ["N", "2i", 0.3543, 0.4966, 0.6787]], "relaxed_in": "r²SCAN+rVV10", "starting_structure": "a measured one from the Crystallography Open Database"}, "ground_state": {"method": "r²SCAN+rVV10", "program": "dft", "energy_above_hull_meV_per_atom": 165, "magnetic_order": "none"}, "notes_on_the_results": {"notes": ["Without the coupling, neither edge is a threefold level that lies clear of the other bands, so no split-off energy is given.", "The remaining notes are on the crystal's structure and ground state.", "Its volume ends 8% smaller than in the measured structure from which it began. The calculation leaves out thermal and zero-point expansion."]}, "run_times": {"this_property": ["r²SCAN single point, 2 runs (50 atoms): 10 s (24 k-points) and 19 s (96 k-points) on 16 vCPUs (Intel Xeon).", "r²SCAN single point with band energies, 3 runs (50 atoms, 24 k-points): from 13 s (bands at 37 k-points) to 29 s (bands at 102 k-points) on 16 vCPUs (Intel Xeon), summing to 59 s.", "r²SCAN+SOC single point with band energies (50 atoms, 24 k-points, with a search for the band edges over many further k-points): 58 s on 16 vCPUs (Intel Xeon).", "Together these used 39 vCPU-minutes."]}}